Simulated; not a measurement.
{"title": "A matched pair for the selective deposition of Ru: RuO₄, with pyridine as the inhibitor, on Ru(0001) and on SiO₂", "precursor": "RuO₄ [ruthenium tetroxide]", "inhibitor": "pyridine", "co-reactant": "H₂ [hydrogen]", "series": ["Selective deposition: each precursor, after pyridine, on two surfaces. The first is bare Ru(0001), and the second is amorphous SiO₂ with 4.1 OH per nm²", "Selective deposition: RuO₄ [ruthenium tetroxide], after each inhibitor, on two surfaces. The first is bare Ru(0001), and the second is amorphous SiO₂ with 4.1 OH per nm²"], "method": "Plane-wave PAW DFT, on periodic slabs. Learned potentials quenched any glass and proposed the poses and paths, and r²SCAN+rVV10 refined the lowest, so it gives the structures, bond lengths and charges. The other functionals' energies are single points on those structures, with hybrids only where the slab has a gap. A lower pose or path may exist, and only a few sorts of first reaction were searched. On a layer those were up to three sorts at what is left of the surface, and one attack on the inhibitor.", "known_errors": "Such calculations failed our test of whether they predict a measured selectivity. A kinetic rule, which we fixed beforehand, turned their energies into a call of growth on one surface, on the other, or with no selectivity. It was right for 22 of 50 published cases (44%), where always saying “no selectivity” is right for 25. Of the 25 selective cases it got 6 and had 3 backwards, and it called 9 of the other 25 selective. Where all the functionals agreed it was right for 19 of 38. On 24 further cases it got 11, as does that same guess. This tests the slabs, the energies and that rule together, and says nothing of any one energy's accuracy. The simpler comparisons of rates that are given here weren't tested themselves, and neither they nor the methods' agreement should be read as a forecast of whether or where a film grows. Each surface is one small, ideal patch, which is taken to stay as it is. A rate is that of the most reactive site that was found, however scarce, so a face with few such sites can seem as reactive as one with many. Steps, grain boundaries, dirt, later reactions, the precursor's decomposition in the gas and the growth of nuclei are left out, so a ratio of first steps' rates isn't a film's selectivity. This method's transition states missed our check against measurements: r²SCAN+rVV10 put 18 of 19, mostly of small molecules on silicon and metals, lower against the gas than experiments do, and was off by 0.38 eV on average (76% of their mean size, or 3.7 decades in a rate at 250 °C), and rev-vdW-DF2 by 0.30 eV (59%). A second check judged r²SCAN+rVV10's mean errors by pass marks that we fixed beforehand. Its measurements are mostly of small molecules, and its desorptions mostly of weakly bound ones, near 200 K. The 55 free-energy barriers to desorption from metals were 22% off, mostly too high, which passes, but is no better than guessing one value for all (rev-vdW-DF2 was 30% off, mostly too low, and misses). Without Au and Ag r²SCAN+rVV10's error is 32%, which would miss. The 31 on bare oxides and graphite were 18% off, which passes (rev-vdW-DF2 was 29% off, and misses). The 20 prefactors of desorption were 1.5 decades off, mostly too high, which only just passes, but is no better than guessing one value for all. The 16 free-energy barriers to a first reaction on metals were 26% off, mostly too low, which misses (rev-vdW-DF2 was 26% off, mostly too low, and misses). The 14 free-energy barriers to a layer's decomposition on metals were 51% off, mostly too high, which misses, and is no better than guessing one value for all (rev-vdW-DF2 was 50% off, and misses). The worst was four times too high, in a perfect layer that left its fragments no free site, and 3 more layers gave no value. The 10 chances that a precursor reacts at a collision were 4.2 decades off, too high in 8, which misses, and is no better than guessing one value for all (rev-vdW-DF2 was 4.0 decades off, too high in 8, and misses). About half of those references are our estimates from the dose that saturates a face, whereas the calculation is for its best site. The 12 chances that H₂ or CH₄ reacts at a collision with a metal were 1.6 decades off, too high in 12, which passes (rev-vdW-DF2 was 1.0 decades off, too high in 10, and passes). The 43 full layers' densities were 27% off, which misses. On metals the outcome was right for 42 of 43 molecules that react on heating, and 18 of 27 that leave whole, which misses. Another 5 of its slowest cases hadn't ended. No rate was checked for a precursor of Mo, Ru or Hf, on a native oxide, or for any precursor on a layer. The SiO₂ slab isn't in its lowest form. The values here count from the slab as it was prepared, unless they say otherwise.", "definitions": "Energies are electronic ones, in eV, with no zero-point term. A binding energy, a top and a reaction energy count from the surface and the molecule apart, and are negative where they lie lower. A reaction's top is its highest saddle, or what stands in for one, and its products may lie higher still. Its barrier is that top above the whole molecule's bound state, as it's given. No barrier was searched between that state and the gas or a path's start, so the desorption barrier is taken as the binding's size. A reaction's values are those of the site where its path was followed, and its product may lie lower at another. A table of the fastest reaction's rates takes each method's own fastest at each temperature. But on a layer each reaction's way in from the gas was followed too, and gives the top where it's the harder step. A layer's loss counts from the intact layer, with any co-reactant apart. It's that of one of the better-held molecules, so a weaker one may go sooner, and the last ones later. A method that has no value for it is given r²SCAN+rVV10's in the fates. Those and the uptakes are a freshly dosed layer's, before any co-reactant. A star marks what is bound to the surface, and ·H a molecule or ligand that has taken up a hydrogen.", "rates": {"about": "Rates are by transition-state theory, from each named method's energies on r²SCAN+rVV10's structures, with a value for each temperature. The spread is the range of the methods' logarithms. rev-vdW-DF2 and optB88-vdW are close kin, so their agreement shows little. Gases are ideal, with their translation, rigid rotation, symmetry number and spin. Calculated vibrations are r²SCAN+rVV10's harmonic ones, of the whole molecule and of the surface's light atoms that it engages. A small imaginary one counts as real, and any under 50 cm⁻¹ is raised to that. Vibrations from the clean face are r²SCAN+rVV10's harmonic ones for the same sort of state without the inhibitor, so they leave out any entropy that crowding takes. Estimated vibrations come from a rule of ours, which turns a gas's rigid motions into soft vibrations and is fitted to calculated ones, so their prefactors are only typical ones. On 919 calculated states, most of them outside that fit, it misses the free energy's thermal part by 12% on average (about 13-fold in a rate at 280 °C), and by far more with bulky ligands, so it's shifted to match a like calculated state where there is one. Every site is taken to cover 0.2 nm², to match the calculated one, to ignore its neighbours and to trap each molecule that strikes it while it's empty. Desorption follows from that by detailed balance. “At once” marks a constant over kT/h, about 10¹³ s⁻¹, where this theory fails and no spread is given. A reaction's rate is how fast an unreacted site is converted for good, if that were its only reaction. A product can fall back until its by-product leaves, or until a further step uses it up, which is assumed to take a second. Only the time that a site spends unreacted is counted, unless a reaction's note says otherwise, so a rate can exceed that step's. A layer's group that leaves as a molecule counts as lost only once it's in the gas. An H atom that splits off an arriving molecule on a metal is assumed not to return. The rate includes the wait for a molecule, so it can't exceed the collisions, and methods that all reach that limit may still differ on the barrier. Tunnelling, other conformers and a weakly bound molecule's free gliding are left out, so the spread isn't the whole error. These are single steps on an ideal face, and not rates of growth.", "celsius": [150, 250, 350], "pressures_Pa": {"precursor": 10, "inhibitor": 100, "co-reactant": 100}}, "surfaces": {"Ru(0001)": {"is": "bare Ru(0001)", "work_function_eV": {"r²SCAN+rVV10": 5.15}}, "SiO₂": {"is": "amorphous SiO₂ with 4.1 OH per nm²", "note": "This is one patch of 1.5 nm² of one glass, whose sites differ from each other and from other patches'. It has strained small rings, and hollows about 5 Å deep.", "slab's_band_edges_from_the_vacuum_eV": {"r²SCAN+rVV10": {"highest_filled": -8.15, "lowest_empty": -1.93}, "HSE06-D3(BJ)": {"highest_filled": -9.09, "lowest_empty": -1.75}}}}, "precursor_on_the_clean_surfaces": {"Ru(0001)": {"cell": "1.01 nm², 64 atoms before the gas, 3×3 k-points and 540 eV", "doubts": ["Some of these results are doubtful; see the notes after them."], "whole_molecule": {"held_by": "9 bonds between its O and the face's Ru and 1 bond between its Ru and the face's Ru", "shortest_distances_Å": {"its O to the face's Ru": 2.13, "its Ru to the face's Ru": 2.78}, "its_most_stretched_bond": "Ru–O, by 17%", "bader_charge_of_the_bound_molecule_e": -1.9, "binding_energy_eV": {"r²SCAN+rVV10": -4.76, "rev-vdW-DF2": -4.09, "optB88-vdW": -4.15, "spread": "0.67 eV (14%)"}, "vibrations": "calculated", "desorption": {"log10_prefactor_per_second_at_250_C": 16.8, "log10_rate_constant_per_second": {"r²SCAN+rVV10": [-39.2, -28.5, -21.2], "rev-vdW-DF2": [-31.1, -21.9, -15.7], "optB88-vdW": [-31.9, -22.5, -16.2], "spread": [8.1, 6.6, 5.5]}}}, "fastest_reaction_by_r²SCAN+rVV10_at_250_C": {"equation": "RuO₄ → RuO₃* + O*", "doubts": ["Some of these results are doubtful; see the notes after them."], "sort": "scission of its Ru–O bond", "lengths_at_its_top_Å": {"Ru–O, parting": 2.31}, "bader_charge_of_the_gas's_atoms_at_its_end_e": -2.4, "reaction_energy_eV": {"r²SCAN+rVV10": -5.64, "rev-vdW-DF2": -4.83, "optB88-vdW": -4.86, "spread": "0.81 eV (14%)"}, "vibrations": "calculated", "notes_on_the_results": {"doubts": ["One of its bonds parts where no saddle was located, so its saddle is that of another stage.", "Its reaction energy is that of a lower form of the product, to which no way was calculated."]}}, "notes_on_the_results": {"doubts": ["The search for poses also met a reacted state (RuO₄ → RuO₂* + O* + O*) at about -6.7 eV in r²SCAN+rVV10, below the bound molecule and every product on the surface that is given. No path to it is given, so the molecule may be held more firmly than these values and rates suggest.", "One of its paths starts from a minimum at about -5.3 eV in r²SCAN+rVV10, which lies below the bound molecule but wasn't counted as whole. A molecule that settles there is held more firmly, and may face higher barriers, than is given."]}}, "SiO₂": {"cell": "1.45 nm², 101 atoms before the gas, 1×1 k-points and 540 eV", "whole_molecule": {"held_by": "no bond or hydrogen bond, going by distances", "shortest_distances_Å": {"its Ru to the face's O": 3.24}, "bader_charge_of_the_bound_molecule_e": -0.02, "binding_energy_eV": {"r²SCAN+rVV10": -0.64, "rev-vdW-DF2": -0.49, "optB88-vdW": -0.7, "HSE06-D3(BJ)": -0.7, "ωB97M-V": -0.62, "spread": "0.21 eV (33%)"}, "vibrations": "calculated", "desorption": {"log10_prefactor_per_second_at_250_C": 15.2, "log10_rate_constant_per_second": {"r²SCAN+rVV10": [8.9, 10.1, 10.9], "rev-vdW-DF2": [10.6, 11.5, 12.1], "optB88-vdW": [8.2, 9.5, 10.4], "HSE06-D3(BJ)": [8.2, 9.6, 10.5], "ωB97M-V": [9.1, 10.3, 11.1], "spread": [2.4, 2.0, 1.7]}}}, "fastest_reaction_by_r²SCAN+rVV10_at_250_C": {"equation": "O–H* + RuO₄ → O–RuO₃(OH)*", "doubts": ["Some of these results are doubtful; see the notes after them."], "sort": "addition of the face's O–H to its oxo ligand", "lengths_at_its_top_Å": {"O–H, parting": 1.39, "H–O, forming": 1.07, "Ru–O, forming": 2.22}, "bader_charge_of_the_gas's_atoms_at_its_end_e": -0.1, "reaction_energy_eV": {"r²SCAN+rVV10": 0.51, "rev-vdW-DF2": 0.62, "optB88-vdW": 0.41, "HSE06-D3(BJ)": 0.64, "ωB97M-V": 0.67, "spread": "0.26 eV (51%)"}, "vibrations": "calculated", "log10_prefactor_per_second_at_250_C": 11.0, "notes_on_the_results": {"doubts": ["By r²SCAN+rVV10 at 250 °C its product mostly falls back, so its rate rests on the assumed further step, and would be higher if that is quicker."]}}}}, "inhibitor_on_the_clean_surfaces": {"Ru(0001)": {"cell": "1.01 nm², 64 atoms before the gas, 3×3 k-points and 510 eV", "whole_molecule": {"held_by": "1 bond between its N and the face's Ru and 4 bonds between its C and the face's Ru", "shortest_distances_Å": {"its N to the face's Ru": 2.08, "its C to the face's Ru": 2.15}, "its_most_stretched_bond": "C–N, by 4%", "bader_charge_of_the_bound_molecule_e": -0.53, "binding_energy_eV": {"r²SCAN+rVV10": -2.79, "rev-vdW-DF2": -2.39, "optB88-vdW": -2.14, "spread": "0.65 eV (23%)"}, "vibrations": "calculated", "desorption": {"log10_prefactor_per_second_at_250_C": 17.9, "log10_rate_constant_per_second": {"r²SCAN+rVV10": [-15.4, -9.0, -4.7], "rev-vdW-DF2": [-10.6, -5.1, -1.4], "optB88-vdW": [-7.6, -2.7, 0.6], "spread": [7.8, 6.3, 5.3]}}}, "fastest_reaction_by_r²SCAN+rVV10_at_250_C": {"equation": "pyridine → C₅H₄N* + H*, by C–H scission", "doubts": ["Some of these results are doubtful; see the notes after them."], "sort": "scission of one of its C–H bonds", "lengths_at_its_top_Å": {"C–H, parting": 1.62}, "bader_charge_of_the_gas's_atoms_at_its_end_e": -0.96, "reaction_energy_eV": {"r²SCAN+rVV10": -2.65, "rev-vdW-DF2": -2.24, "optB88-vdW": -1.93, "spread": "0.72 eV (27%)"}, "vibrations": "calculated", "log10_prefactor_per_second_at_250_C": 12.8, "notes_on_the_results": {"doubts": ["By r²SCAN+rVV10 at 250 °C its H could return within a second, so its rate holds only if that H is carried off."]}}}, "SiO₂": {"cell": "1.45 nm², 101 atoms before the gas, 1×1 k-points and 540 eV", "whole_molecule": {"held_by": "1 hydrogen bond between its N and the face's H", "shortest_distances_Å": {"its N to the face's H": 1.55}, "bader_charge_of_the_bound_molecule_e": 0.1, "binding_energy_eV": {"r²SCAN+rVV10": -1.17, "rev-vdW-DF2": -1.15, "optB88-vdW": -1.32, "HSE06-D3(BJ)": -1.28, "ωB97M-V": -1.12, "spread": "0.20 eV (17%)"}, "vibrations": "calculated", "desorption": {"log10_prefactor_per_second_at_250_C": 16.7, "log10_rate_constant_per_second": {"r²SCAN+rVV10": [3.8, 6.3, 7.9], "rev-vdW-DF2": [4.1, 6.5, 8.1], "optB88-vdW": [2.1, 4.9, 6.8], "HSE06-D3(BJ)": [2.5, 5.3, 7.1], "ωB97M-V": [4.4, 6.7, 8.3], "spread": [2.3, 1.8, 1.5]}}}, "reactions": "None was found, of the sorts that are searched."}}, "inhibitor_layers": {"Ru(0001)": {"form": "a layer of C₅H₄N from pyridine, held by C–Ru and N–Ru bonds (pyridine → C₅H₄N* + ½ H₂)", "molecules_in_the_cell": 8, "molecules_per_nm2": 5.1, "height_Å": 5.2, "bonds_to_the_face": {"N–Ru": {"for_each_molecule": 1.2, "mean_Å": 2.16}, "C–Ru": {"for_each_molecule": 1.4, "mean_Å": 2.13}}, "share_of_the_face_hidden_from_above": 0.98, "widest_opening_from_above_Å": 0.4, "widest_opening_with_one_missing_Å": 1.7, "energy_of_adding_the_first_eV": {"r²SCAN+rVV10": -1.98, "rev-vdW-DF2": -1.7, "optB88-vdW": -1.46, "spread": "0.52 eV (26%)"}}, "SiO₂": {"form": "a layer of whole pyridine molecules (pyridine → pyridine*)", "doubts": ["Some of these results are doubtful; see the notes after them."], "molecules_in_the_cell": 3, "molecules_per_nm2": 2.1, "height_Å": 2.8, "hydrogen_bonds": {"the face's O–H to its N": {"for_each_molecule": 1.0, "mean_Å": 1.63}}, "share_of_the_face_hidden_from_above": 0.55, "widest_opening_from_above_Å": 5.6, "widest_opening_with_one_missing_Å": 5.7, "face's_protons_left_in_the_cell": {"O–H": 6}, "energy_of_adding_the_first_eV": {"r²SCAN+rVV10": -1.17, "rev-vdW-DF2": -1.15, "optB88-vdW": -1.32, "HSE06-D3(BJ)": -1.28, "ωB97M-V": -1.12, "spread": "0.20 eV (17%)"}, "notes_on_the_results": {"doubts": ["By r²SCAN+rVV10 this form wouldn't be taken up in 100 s at 100 Pa and then stay for a second, between 100 and 300 °C, so the layer may not form.", "The layer that we call full hides 55% of the face, not counting the face's own groups, and has an opening 5.6 Å wide. One more molecule can be added, and only our criterion on its energy stops the layer there."]}}}, "precursor_on_a_full_layer": {"Ru(0001)": {"cell": "1.57 nm², with 180 atoms in the slab and its layer, 2×2 k-points and a cutoff of 540 eV", "doubts": ["Some of these results are doubtful; see the notes after them."], "whole_molecule": {"held_by": "the charge that it has traded with the surface, with no bond or hydrogen bond, going by distances", "shortest_distances_Å": {"its O to an inhibitor's H": 2.15}, "height_of_its_Ru_above_the_undisturbed_layer's_highest_heavy_atom_Å": 2.6, "bader_charge_of_the_bound_molecule_e": -0.78, "binding_energy_eV": {"r²SCAN+rVV10": -1.54, "rev-vdW-DF2": -1.37, "optB88-vdW": -1.54, "spread": "0.17 eV (11%)"}, "vibrations": "estimated", "desorption": {"log10_prefactor_per_second_at_250_C": 15.4, "log10_rate_constant_per_second": {"r²SCAN+rVV10": [-1.6, 1.7, 3.9], "rev-vdW-DF2": [0.5, 3.3, 5.3], "optB88-vdW": [-1.6, 1.6, 3.8], "spread": [2.1, 1.7, 1.5]}}}, "fastest_reaction_by_r²SCAN+rVV10_at_250_C": {"equation": "[C₅H₃N]H* + RuO₄ → [C₅H₃N]ORuO₂(OH)*, where the inhibitor's group is in square brackets", "sort": "an attack at a C–H bond of the inhibitor's, whose carbon is bonded to C", "lengths_at_its_top_Å": {"C–H, parting": 1.1, "H–O, forming": 1.91, "C–O, forming": 1.69}, "reaction_energy_eV": {"r²SCAN+rVV10": -2.49, "rev-vdW-DF2": -2.02, "optB88-vdW": -2.19, "spread": "0.47 eV (19%)"}, "vibrations": "estimated", "log10_prefactor_per_second_at_250_C": 10.9}, "note_on_the_rates": "They take the molecule to wait as the bound ion, whose coverage isn't known. An empty site's rate, which is an upper limit, has a log10 of 4.2 at 250 °C in r²SCAN+rVV10.", "notes_on_the_results": {"doubts": ["The whole precursor binds more strongly once it has entered between the inhibitors, which is listed as a reaction.", "The bound precursor is partly or wholly an ion, with no bond to the face or the layer. Such ions repel, so this binding holds only for about one to a cell, and doesn't show that they would fill the sites. No hybrid checked that transfer of charge, which semilocal functionals tend to overstate."]}}, "SiO₂": "It wasn't calculated, since this layer isn't shown to stay at any of these temperatures, by any of the methods."}, "precursor_on_a_layer_with_one_molecule_missing": {"Ru(0001)": {"cell": "1.57 nm², with 170 atoms in the slab and its layer, 2×2 k-points and a cutoff of 540 eV", "doubts": ["Some of these results are doubtful; see the notes after them."], "not_searched": ["No further reaction was searched, since in the learned potential the precursor reacts freely with the face itself."], "whole_molecule": {"held_by": "bonding of its O to the face's Ru and bonding of its Ru to the face's Ru", "shortest_distances_Å": {"its O to the face's Ru": 1.91}, "height_of_its_Ru_above_the_undisturbed_layer's_highest_heavy_atom_Å": -1.6, "bader_charge_of_the_bound_molecule_e": -1.99, "binding_energy_eV": {"r²SCAN+rVV10": -4.26, "rev-vdW-DF2": -3.53, "optB88-vdW": -3.66, "spread": "0.73 eV (17%)"}, "vibrations": "estimated", "desorption": {"log10_prefactor_per_second_at_250_C": 17.7, "log10_rate_constant_per_second": {"r²SCAN+rVV10": [-32.9, -23.2, -16.6], "rev-vdW-DF2": [-24.2, -16.2, -10.7], "optB88-vdW": [-25.7, -17.4, -11.8], "spread": [8.7, 7.0, 5.9]}}}, "notes_on_the_results": {"doubts": ["The search met a form of the layer that lies 0.22 eV below the one that it was given, and its energies count from that.", "The search moved inhibitors by up to 2.1 Å across the face, and the energies include that. No barrier to those moves was calculated, so the layer may block more than this shows."]}}, "SiO₂": "It wasn't calculated, since this layer isn't shown to stay at any of these temperatures, by any of the methods."}, "comparison": {"about": "These are calculated steps on ideal slabs, and no forecast of whether or where a film grows, even where the methods agree. A rule that we built on such steps called 22 of 50 published cases of selective deposition rightly (44%), where always saying “no selectivity” gets 25. What follows comes from the same states as the rates above. The precursor's uptake is how often an empty site gains it for at least a second. Where the bound molecule stays that long, every collision is assumed to count, less any that a calculated saddle before that state turns back. Otherwise it's the collisions times the chance of its likeliest reaction that leaves its central atom there. It has a range where a product can fall back or carry that atom off, or where the whole molecule, if it ignored its neighbours, would fill most sites but leaves within a second, as the further step that uses that state up takes a second or no time. Where r²SCAN+rVV10 has a by-product leave within that second, its calculated exit is the further step, and gives no range. By our own criterion the inhibitor stays where a lone molecule takes the layer's form within 100 s at 100 Pa, and then can't return to the gas within a second. A form that loses an H to a metal, or an acidic one to a bare metallic nitride's N or a metal's adsorbed O (whose hop to the metal is assumed), stays instead unless it's over 0.2 eV uphill in free energy, with that H adsorbed or gone as H₂ at 0.1 Pa, and always where we lack the H's energy. The layer is then taken to be complete, unless heat removes one of its molecules, or takes one over the top of a scission on a metal (other than a β hydrogen's), within a second, which may only thin it, and the precursor then has no rate. Nor has it where a form that wouldn't last crosses such a top, or loses one of two fragments other than H, sooner than it returns to the gas. Otherwise, where no form stays the surface is taken to be clean, though a few molecules may still break there, and where only another form does, whose layer wasn't calculated, the precursor has no rate. A layer is full by our own cut-off on what a further molecule gains, and a missing molecule's site is as it was before the inhibitor came. Further bonds, cross-links and reactions of a molecule's leftover ligands are left out, and only a few sorts of loss were searched. A form that has given off a by-product is assumed not to return, though on a hydroxylated oxide it might, by taking a neighbouring OH's proton.", "the_inhibitor's_fate": {"Ru(0001)": {"note": "These leave out its decomposition, which has no calculated rate.", "r²SCAN+rVV10": ["stays unless it decomposes", "stays unless it decomposes", "stays unless it decomposes"], "rev-vdW-DF2": ["stays unless it decomposes", "stays unless it decomposes", "stays unless it decomposes"], "optB88-vdW": ["stays unless it decomposes", "stays unless it decomposes", "stays unless it decomposes"]}, "SiO₂": {"r²SCAN+rVV10": ["doesn't stay", "doesn't stay", "doesn't stay"], "rev-vdW-DF2": ["doesn't stay", "doesn't stay", "doesn't stay"], "optB88-vdW": ["doesn't stay", "doesn't stay", "doesn't stay"], "HSE06-D3(BJ)": ["doesn't stay", "doesn't stay", "doesn't stay"], "ωB97M-V": ["doesn't stay", "doesn't stay", "doesn't stay"]}}, "log10_of_the_precursor's_uptake_on_Ru(0001)_over_that_on_SiO₂": {"without the inhibitor": {"r²SCAN+rVV10": ["11.3 to 23.4", "10.0 to 22.0", "9.1 to 21.1"], "rev-vdW-DF2": ["12.2 to 24.7", "10.7 to 23.1", "9.6 to 21.9"], "optB88-vdW": ["10.1 to 22.2", "9.0 to 21.1", "8.2 to 20.3"], "spread": [2.5, 2.0, 1.6]}}, "at_250_C": {"the inhibitor": "By r²SCAN+rVV10, on Ru(0001) the inhibitor stays unless it decomposes, and on SiO₂ it doesn't stay. On Ru(0001) no rate is given for the layer's loss by heat or H₂. The film's own surface is like Ru(0001), so in this model further doses of the inhibitor would fare on the film as they do there.", "without the inhibitor": "By r²SCAN+rVV10, on Ru(0001) the precursor binds by 4.8 eV and stays, and is assumed to be taken up at every collision, which is an upper limit, as any barrier on its way in is left out. On SiO₂ the precursor is taken up by reacting (O–H* + RuO₄ → O–RuO₃(OH)*), at under 10^-10 s⁻¹, or at about 10^-6 s⁻¹ if that product, which can fall back, is used up at once. Its calculated uptake is at least tenfold faster on Ru(0001) by all 3 methods."}}, "run_times": {"about": "Measured hours of all the calculations that this pair draws on, most of which other records share. A card is a GPU.", "programs": ["dft", "dft", "PET-MAD-S 1.6.0", "simple-dftd3 1.7"], "r²SCAN+rVV10": {"core_hours": 1186.77}, "rev-vdW-DF2": {"core_hours": 178.34}, "optB88-vdW": {"core_hours": 174.13}, "HSE06-D3(BJ)": {"core_hours": 0.13, "card_hours": 0.06}, "ωB97M-V": {"core_hours": 0.29, "card_hours": 0.12}, "searches, and other runs": {"core_hours": 330.86, "card_hours": 0.15}}}